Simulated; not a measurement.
{"formula": "RbCd4AsP2", "space_group": "R-3m", "property": "band gap", "method": {"name": "HSE06, without phonons or spin–orbit coupling, but for the values that name the coupling", "program": "dft", "known_error": "In our tests on 27 semiconductors to which it gave under 1 eV, HSE06 missed the measured gap by 0.2 eV on average."}, "notes": ["The change that spin–orbit coupling makes to the gap is from HSE06 made self-consistent with it.", "In our tests on 16 gaps under 4 eV, HSE06 with the coupling was 0.2 eV narrower than measured on average, and it can be 1 eV narrower in an ionic crystal."], "structure": {"cell": {"a": 4.386, "c": 36.747}, "sites": [["Rb", "3a", 0, 0, 0], ["Cd", "6c", 0, 0, 0.1989], ["Cd", "6c", 0, 0, 0.4105], ["As", "3b", 0, 0, 0.5], ["P", "6c", 0, 0, 0.2689]], "relaxed_in": "r²SCAN+rVV10", "starting_structure": "a calculated one from the Open Quantum Materials Database"}, "values": {"band_gap_eV": 0.53, "gap_type": "direct", "valence_top_at": "Γ", "conduction_bottom_at": "Γ", "least_direct_gap_eV": 0.53, "band_gap_with_spin_orbit_eV": 0.47, "least_direct_gap_with_spin_orbit_eV": 0.47}, "ground_state": {"method": "r²SCAN+rVV10", "program": "dft", "energy_above_hull_meV_per_atom": 0, "band_gap_eV": 0.26, "magnetic_order": "none"}, "run_times": {"this_property": ["HSE06 single point with band energies, 2 runs (8 atoms, 100 k-points): 45 s (bands at 1 k-point) and 54 s (bands at 3 k-points) on 16 vCPUs (Intel Xeon).", "r²SCAN+SOC single point with band energies (8 atoms, 100 k-points, with a search for the band edges over many further k-points): 18 s on 16 vCPUs (Intel Xeon).", "HSE06+SOC single point (8 atoms, 100 k-points): 68 s on 16 vCPUs (AMD EPYC).", "HSE06+SOC single point with band energies (8 atoms, 100 k-points, bands at 3 k-points): 5.0 min on 32 vCPUs (Intel Xeon).", "r²SCAN single point, 2 runs (8 atoms): 4 s (64 k-points) and 5 s (196 k-points) on 4 vCPUs (AMD EPYC).", "r²SCAN single point with band energies, 2 runs (8 atoms, 98 k-points): 9 s (bands at 3 k-points) and 37 s (bands at 88 k-points) on 4 vCPUs (Intel Xeon).", "Together these used 3.6 vCPU-hours."]}}